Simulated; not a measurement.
{"formula": "BaMg3Au", "space_group": "Pm-3m", "property": "optical response and colour of a metal", "method": {"name": "r²SCAN", "program": "dft", "known_error": "In our tests on 21 metals, its reflectance near 633 nm missed the measured one by 4 percentage points in the median, but by 19 to 28 in copper, TiN and AuAl₂, and in an earlier test by 38 in VN."}, "notes": ["The spectrum is that of independent particles, without local fields or spin–orbit coupling. The free electrons' damping isn't calculated, but taken as 0.1 eV. The transitions between bands are smeared by 0.1 eV, and their lifetimes, which would smooth peaks and dips, are left out.", "A reflectance is a flat surface's at normal incidence, and the colour is that of its mirror reflection in daylight. They and ε are means over polarisations. The film is free-standing and has that mean ε, and the sunlight is AM1.5G. The sphere is far smaller than the wavelength, and a value for a range is a mean over photon energy.", "r²SCAN puts the filled d bands of Au too high, so any transitions from them begin too low, in a true metal by some tenths of an eV. These are the figures of the magnetic order that is given, and can change much with that order. The plasma energy and colour can be far off if the moments are false.", "The lowest plasmon is taken as the first energy at which ε₁ rises through zero with an ε₂ under 2, or under 5 if that zero is sharp. The strongest peak of energy loss can lie far higher.", "The remaining notes are on the crystal's structure and ground state.", "r²SCAN can give a metal moments that are too large, or that the real one lacks, and can choose the wrong order."], "values": {"unscreened_plasma_energy_of_free_electrons_eV": 2.91, "lowest_plasmon_eV": 7.95, "interband_onset_eV": null, "reflectance_percent": {"450 nm": 53, "550 nm": 52, "633 nm": 53, "650 nm": 53}, "permittivity_at_633_nm": {"ε1": -0.44, "ε2": 19}, "interband_ε2": {"0.5 eV": 18, "0.75 eV": 18, "1 eV": 21, "1.25 eV": 26, "1.5 eV": 23, "2 eV": 18, "3 eV": 11, "5 eV": 2.3}, "plasmonic_quality_−ε1/ε2_at_633_nm": 0.02, "colour_CIELAB": {"L*": 78, "a*": 0, "b*": -1, "C*": 1}, "sunlight_absorbed_by_an_opaque_piece_percent": 47, "daylight_through_a_10_nm_film_percent": 26, "absorption_of_a_small_sphere_in_water_um2_per_um3": {"400 to 700 nm": 18, "700 to 1350 nm": 5.4}, "mean_interband_ε2_from_800_to_2500_nm": 21}, "structure": {"cell": {"a": 5.233}, "sites": [["Ba", "1a", 0, 0, 0], ["Mg", "3c", 0, 0.5, 0.5], ["Au", "1b", 0.5, 0.5, 0.5]], "relaxed_in": "r²SCAN", "starting_structure": "a calculated one from the Alexandria database"}, "ground_state": {"method": "r²SCAN", "program": "dft", "energy_above_hull_meV_per_atom": 61, "magnetic_order": "ferromagnetic"}, "notes_on_the_results": {"notes": ["The mean ε₁ first rises through zero at 0.62 eV, but with an ε₂ of 21 that is too damped to count as a plasmon. The lowest zero that is sharp, or has little loss, is the plasmon at 7.95 eV.", "Up to 8 eV, the mean ε₂ of the transitions between bands has a local peak of 26 at 1.2 eV. It is already over 1 at 0.3 eV, the lowest energy that is looked at, so no onset is given. A clear window, in which it stays under 1 just above the plasmon, is looked for only where the plasmon lies under 5 eV.", "The absorption of a small sphere of it in water has no strong, clear peak between 0.5 and 5 eV, but rises to 234 μm² per μm³ by 5 eV. The sphere's plasmon needs ε₁ near −3.5 and a small ε₂."]}, "run_times": {"this_property": ["r²SCAN single point with independent-particle optics (5 atoms, 686 k-points, 77 bands, k·p interpolation between the k-points, spin-polarised): 72 s on 4 vCPUs (Intel Xeon)."]}}